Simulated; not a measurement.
{"formula": "MnP3O9", "space_group": "P-1", "property": "effective masses", "method": {"name": "r²SCAN+U without spin–orbit coupling or phonons, as the bare bands' conductivity masses, averaged over each edge's carriers at 300 K", "program": "The DFT code and BoltzTraP2 26.3.1"}, "notes": ["A carrier's mass is the harmonic mean over directions.", "The distance to the next band is the least at one k-point, among the states within 0.1 eV of the edge.", "The moments are held in their order, which a real crystal may have lost at 300 K. Another order, even of nearly the same energy, can halve or double a heavy mass.", "Values are capped at 50 mₑ. A heavier mass is only rough, and the interpolation's noise can make it far too light.", "These masses can depend strongly on the U, and with the same U two codes differed by a quarter in one of our tests. Real carriers in such a crystal may hop as small polarons, which are left out.", "The remaining notes are on the crystal's structure and ground state.", "In our tests on oxides, the gap in r²SCAN with a U missed measured ones by 0.5 eV on average, and was about as often too wide as too narrow.", "r²SCAN+U can choose the wrong magnetic order, or give one to a crystal that really has none."], "caution": "Some of these results are doubtful; see the notes after them.", "structure": {"cell": {"a": 6.936, "b": 7.1, "c": 6.87, "alpha": 85.65, "beta": 89.4, "gamma": 73.91}, "sites": [["Mn", "2i", 0.0867, 0.1371, 0.1551], ["P", "2i", 0.0193, 0.2272, 0.648], ["P", "2i", 0.2388, 0.4483, 0.8732], ["P", "2i", 0.3969, 0.7567, 0.3252], ["O", "2i", 0.0621, 0.0678, 0.8165], ["O", "2i", 0.0832, 0.1677, 0.4516], ["O", "2i", 0.1175, 0.3942, 0.7005], ["O", "2i", 0.1641, 0.6663, 0.8889], ["O", "2i", 0.2117, 0.6597, 0.3486], ["O", "2i", 0.2275, 0.3226, 0.0555], ["O", "2i", 0.3268, 0.9362, 0.1796], ["O", "2i", 0.4902, 0.7671, 0.5106], ["O", "2i", 0.4609, 0.4075, 0.8049]], "relaxed_in": "r²SCAN+U (U = 1.7 eV on Mn)", "starting_structure": "a calculated one from the Materials Project"}, "values": {"electron_mass_mₑ": 5.1, "electron_masses_by_direction_mₑ": {"along [1−10]": 1.7, "at 16° from c": "over 50", "at 13° from [11−1]": "over 50"}, "electron_density_of_states_mass_mₑ": 12, "effective_density_of_conduction_states_at_300_K_per_cm3": 1e+21, "distance_to_the_next_conduction_band_of_its_spin_eV": 0.01, "hole_mass_mₑ": 50, "hole_masses_by_direction_mₑ": {"along [1−10]": 22, "at 19° from [111]": "over 50", "at 8° from [11−1]": "over 50"}, "hole_density_of_states_mass_mₑ": 13, "effective_density_of_valence_states_at_300_K_per_cm3": 1.2e+21, "distance_to_the_next_valence_band_of_its_spin_eV": 0.06}, "ground_state": {"method": "r²SCAN+U", "program": "dft", "energy_above_hull_meV_per_atom": 52, "magnetic_order": "antiferromagnetic"}, "notes_on_the_results": {"notes": ["Electrons: 1.69 mₑ along [1−10], 1700 at 16° from c and 2400 at 13° from [11−1], with a harmonic mean of 5.07. Their density-of-states mass, with all bands and valleys, is 11.7 mₑ. At the edge's own wavevector, the next band of its spin lies 0.02 eV higher. Among the states within 0.1 eV of the edge, that vertical distance falls to about 0.01 eV.", "Holes: 21.9 mₑ along [1−10], 76 at 19° from [111] and 760 at 8° from [11−1], with a harmonic mean of 49.9. Their density-of-states mass, with all bands and valleys, is 13.4 mₑ. At the edge's own wavevector, the next band of its spin lies 0.11 eV lower. Among the states within 0.1 eV of the edge, that vertical distance falls to about 0.06 eV.", "The gap of these bands, 1.83 eV, is well under HSE06's, 3.34, but HSE06 can overstate the gaps of such compounds, so either may be the nearer.", "The magnetic cell is twice as large as the crystal's primitive cell. That folds the bands, so the next band can be the same one, brought from another wavevector.", "The remaining notes are on the crystal's structure and ground state.", "The crystal lies 52 meV per atom above another structure of this formula, one from the Materials Project in space group Pccn."], "on_the_method": {"known_error": "We have no test on magnets or on bands as narrow as its electrons' and holes', whose masses depend strongly on the functional and the U, and whose real carriers often hop as small polarons."}}, "run_times": {"this_property": ["r²SCAN+U single point with band energies, 6 runs (52 atoms, 72 k-points, spin-polarised): from 93 s (bands at 51 k-points) to 5.9 min (bands at 160 k-points) on 16 vCPUs (Intel Xeon), summing to 23 min.", "BoltzTraP2, band interpolation and Boltzmann transport (52 atoms, 22 bands, 162 irreducible k-points): 5 s on 4 vCPUs (Intel Xeon).", "Together these used 6.1 vCPU-hours."]}}